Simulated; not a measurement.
{"formula": "Ba2Pt3Si5", "space_group": "Ibam", "property": "relaxed structure and formation energy", "method": {"name": "r²SCAN", "program": "our DFT code", "known_error": "On alloys and other crystals with few anions or none in our tests, it missed measured formation enthalpies by 0.05 eV per atom and volumes by 1.5% on average. Its competing phases and elements may have used any of our builds. Put on one zero, their energies agreed within 0.13 meV per atom in nine of ten, but about one magnetic run in fifty ended in another state."}, "notes": ["A learned potential took the relaxation's first steps, and DFT finished it. No distortion of lower symmetry was looked for, except any that an order of spins or orbitals brings, so the crystal may be unstable against one.", "The values with spin–orbit coupling rest on a further run, with no atom moved. All the others leave it out. In our tests on six compounds, our DFT code and VASP differed by 0.01 eV per atom on average in the coupling's effect on the formation energy.", "The hull is built from a list of measured and predicted phases of these elements, in the same method. Most of those were relaxed by a learned potential and then loosely by DFT, which in a few left the potential's cell as it was.", "In our tests the cohesive energies of 22 transition metals missed by 0.4 eV per atom on average, and a compound carries its elements' errors in proportion.", "The states at the Fermi level are averaged over about 0.1 eV.", "A label such as Pt1 counts that element's sites, in the structure's order.", "The formation energy is relative to bcc Ba, fcc Pt and diamond Si.", "Our list of phases has no other structure of this formula, so none was compared."], "structure": {"cell": {"a": 10.321, "b": 12.29, "c": 6.168}, "sites": [["Ba", "8j", 0.2411, 0.3726, 0], ["Pt", "4a", 0, 0, 0.25], ["Pt", "8j", 0.1106, 0.6302, 0], ["Si", "4b", 0.5, 0, 0.25], ["Si", "8g", 0, 0.2439, 0.25], ["Si", "8j", 0.1306, 0.1185, 0]], "relaxed_in": "r²SCAN", "before_relaxation": {"source": "a guess, made by putting other elements into a known structure and scaling its cell", "space_group": "Ibam", "cell": {"a": 10.447, "b": 12.419, "c": 6.081}, "sites": [["Ba", "8j", 0.2412, 0.3735, 0], ["Pt", "4a", 0, 0, 0.25], ["Pt", "8j", 0.109, 0.6318, 0], ["Si", "4b", 0.5, 0, 0.25], ["Si", "8g", 0, 0.2378, 0.25], ["Si", "8j", 0.1289, 0.1213, 0]]}}, "values": {"formation_energy_eV_per_atom": -0.755, "energy_above_hull_meV_per_atom": 92, "cohesive_energy_eV_per_atom": 5.2, "band_gap_eV": 0.0, "states_at_fermi_level_per_eV_per_atom": 0.3, "unenhanced_sommerfeld_coefficient_mJ_per_K2_per_mol_of_atoms": 0.71, "density_g_per_cm3": 8.49, "volume_Å3_per_atom": 19.56, "magnetic_order": "none", "formation_energy_with_spin_orbit_eV_per_atom": -0.744, "band_gap_with_spin_orbit_eV": 0.0, "states_at_fermi_level_with_spin_orbit_per_eV_per_atom": 0.29, "dimensions_of_bonding": 3, "is_polar": false, "nearest_neighbours_Å": {"Pt–Si": 2.46, "Ba–Si": 3.3}, "neighbours": {"Ba": "10 Si at 3.30 to 3.40 Å and 6 Pt at 3.35 to 3.46 Å [1 more Si at 4.02 Å]", "Pt1": "6 Si (4 at 2.51 and 2 at 3.00 Å), 2 Pt at 3.08 Å and 4 Ba at 3.46 Å", "Pt2": "5 Si (2 at 2.46, 2 at 2.50 and 1 at 2.68 Å) and 4 Ba (1 at 3.35, 2 at 3.37 and 1 at 3.44 Å)", "Si1": "4 Pt at 2.50 Å, 4 Si (2 at 3.08 and 2 at 3.15 Å) and 4 Ba at 3.32 Å", "Si2": "3 Pt (2 at 2.46 and 1 at 3.00 Å), 2 Si at 2.56 Å and 4 Ba (2 at 3.33 and 2 at 3.40 Å) [3 more Si at 3.08 to 3.15 Å]", "Si3": "3 Pt (2 at 2.51 and 1 at 2.68 Å), 2 Si at 2.56 Å and 4 Ba (1 at 3.30, 1 at 3.32 and 2 at 3.36 Å) [1 more Ba at 4.02 Å]"}, "lowest_mixture_of_other_formulas": [{"formula": "BaPt2Si2", "space_group": "C2/c", "share_of_atoms": 0.722, "formation_energy_eV_per_atom": -1.036, "structure_is_by_analogy": true}, {"formula": "Ba8Pt3Si43", "space_group": "R32", "share_of_atoms": 0.2, "formation_energy_eV_per_atom": -0.315, "structure_is_by_analogy": true}, {"formula": "BaSi2", "space_group": "Pnma", "share_of_atoms": 0.078, "formation_energy_eV_per_atom": -0.456, "structure_is_from": "the Materials Project"}], "energy_above_that_mixture_meV_per_atom": 92}, "notes_on_the_results": {"notes": ["No lower state came from starting with parallel spins.", "Its electrons could fill whole bands, but these overlap the next by at least 0.73 eV."]}, "run_times": {"relaxation_and_ground_state": ["The learned potential PET-MAD, first guess at the structure, which DFT may not use (20 atoms): 10 s on 4 vCPUs (AMD EPYC).", "Our DFT code, r²SCAN single point, 2 runs (20 atoms): 25 s (96 k-points, light settings) and 26 s (24 k-points, spin-polarised) on 4 vCPUs (Intel Xeon).", "Our DFT code, r²SCAN single point, 3 runs (20 atoms): from 9 s (96 k-points, spin-polarised, light settings) to 15 s (256 k-points) on 16 vCPUs (Intel Xeon), summing to 38 s.", "Our DFT code, r²SCAN relaxation (20 atoms, 96 k-points, 7 steps): 17 s on 16 vCPUs (Intel Xeon).", "Our DFT code, r²SCAN single point with band energies (20 atoms, 144 k-points, bands at 122 k-points): 15 s on 16 vCPUs (AMD EPYC).", "Our DFT code, r²SCAN single point with density of states (20 atoms, 45 k-points, 360-point k-mesh for the density of states): 21 s on 16 vCPUs (Intel Xeon).", "Our DFT code, r²SCAN+SOC single point with density of states (20 atoms, 45 k-points, 360-point k-mesh for the density of states): 44 s on 16 vCPUs (Intel Xeon).", "Together these used 40 vCPU-minutes."]}}